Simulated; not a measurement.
{"formula": "Er2SiO4S", "space_group": "Cmce", "property": "refractive index and optical absorption", "method": {"name": "r²SCAN by independent particles, moved to HSE06's gap, without excitons, local fields, phonons or spin–orbit coupling", "program": "our DFT code"}, "notes": ["The 4f electrons of Er are held in the core, so every transition from or to them is missing, and the real crystal can absorb light below these onsets.", "The onsets share the error of HSE06's gap. In our tests on six semiconductors with 4f electrons in the core, HSE06's gap was narrower than the measured one, mostly an edge of absorption, by 0.35 eV on average and by up to 0.6.", "The remaining notes are on the crystal's structure and ground state.", "Er is calculated as trivalent, with its 4f electrons held in the core, so their moment and levels are left out. Its PAW file is pslibrary's, regenerated with an added f projector that was set by agreement with VASP.", "The gap in r²SCAN is usually too narrow, but the 4f levels that are left out, above all Pr's and Tb's, can really lie inside a wide gap, and make the real one narrower still."], "structure": {"cell": {"a": 10.639, "b": 12.254, "c": 6.8}, "sites": [["Er", "8e", 0.25, 0.0604, 0.25], ["Er", "8f", 0, 0.1727, 0.5222], ["Si", "8e", 0.25, 0.3138, 0.25], ["O", "16g", 0.1268, 0.2359, 0.2632], ["O", "16g", 0.225, 0.1063, 0.5638], ["S", "8f", 0, 0.0083, 0.2462]], "relaxed_in": "r²SCAN", "starting_structure": "a calculated one from the Materials Project"}, "values": {"refractive_index_at_long_wavelengths": 2.01, "electronic_permittivity": 4.05, "refractive_index_at_589_nm": 2.06, "refractive_index_at_589_nm_by_polarisation": {"along a": 2.1, "along b": 2.04, "along c": 2.04}, "birefringence_at_long_wavelengths": 0.055, "birefringence_at_589_nm": 0.057, "abbe_number": 31, "onset_of_direct_absorption_at_1_per_μm_eV": 4.25, "onset_above_band_gap_eV": 0.41, "onset_of_direct_absorption_at_10_per_μm_eV": 4.84, "direct_absorption_at_589_nm_per_μm": 0, "efficiency_of_an_ideal_solar_cell_0.5_μm_thick_by_direct_absorption_percent": 0.0}, "ground_state": {"method": "r²SCAN", "program": "our DFT code", "energy_above_hull_meV_per_atom": 3, "magnetic_order_without_4f_moments": "none"}, "notes_on_the_results": {"notes": ["Every transition is moved up by 0.65 eV, which makes the least direct gap 3.88 eV, as in HSE06. The band gap in HSE06 is 3.85 eV, and without phonons nothing is absorbed between the two.", "The transition across r²SCAN's least direct gap, at Γ, is forbidden or nearly so: its Kane energy 2|p|²/m is under 0.01 eV. The first transition at that point whose mean Kane energy is 1 eV or more lies 0.38 eV higher.", "Direct absorption that is under 1 per μm, but can still matter in a thick piece, begins at the least direct gap of 3.88 eV.", "Some polarisation reaches 1 per μm at 4.20 eV, and at 4.53 eV all of them do, a spread of 0.33 eV. By axis, it is first reached at 4.53 eV along a, 4.50 eV along b and 4.20 eV along c.", "Up to 11 eV, the mean ε₂, smoothed, has peaks of 5.4 at 7.1 eV, 4.8 at 8.7 eV and 5.2 at 9.6 eV."], "on_the_method": {"known_error": "We have no test with 4f electrons held in the core, and in our tests on 54 other crystals with direct gaps over 1.2 eV, it missed the refractive index measured below the gap by 3% on average."}}, "run_times": {"this_property": ["Our DFT code, HSE06 single point with band energies (32 atoms, 3×3×3 k-mesh, bands at 4 k-points): 5.8 min on 16 vCPUs (AMD EPYC).", "Our DFT code, r²SCAN single point with independent-particle optics, 2 runs (32 atoms, 36 k-points): 37 s (1 k-point for the optics, 90 empty bands) and 14 min (135 empty bands) on 4 vCPUs (AMD EPYC).", "Together these used 2.5 vCPU-hours."]}}